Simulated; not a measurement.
{"formula": "Co", "space_group": "P6_3/mmc", "property": "barrier to an atom's migration", "of": {"atom": "Co", "mechanism": "interstitial", "path": "the easiest that leads in all three directions"}, "method": {"name": "r²SCAN in a supercell, on paths from nudged elastic bands in the learned potential PET-OMat", "program": "The DFT code, with UPET 0.3.1 and ASE 3.30 for the paths"}, "notes": ["The barrier is the least energy, above the lowest form of one isolated interstitial, at which the hops that were found join into one network in three directions. The energy to make the interstitial, its binding to other defects, and zero-point motion are left out.", "The supercell has 48 atoms and repeats every 8.6 Å, with the crystal's lattice held. The interstitial is neutral, since the crystal is a metal.", "Each energy has its own size correction, for the strain between the defect and its periodic copies, which the potential finds in a cell of 288 atoms.", "For such a defect a potential can be much farther from DFT than for a simple ion in a salt. PET-OMat takes no spins as input, and learned mostly from parallel ones.", "Fixed settings of the search for hops, unless a run says otherwise: BFGS relaxes the defect's forms to 0.015 eV/Å or for 150 steps, whichever comes first. A band starts with 5 to 9 images between its ends, and has springs of 1 eV/Å² and the improved tangent. FIRE moves it to 0.3 eV/Å or for 25 steps, and then, with its top image climbing and looser limits for the others, to 0.04 eV/Å or for 80 steps. A band that passes a resting place is split there. A top image that hasn't settled is then moved on its own, by BFGS. A hop is given up if its ends relax to other places, if over 0.12 eV/Å is left on its top image, or if an atom jumps over 2.2 Å between images. In a larger cell BFGS relaxes each form and saddle to 0.01 eV/Å or for 110 steps, with a saddle kept from moving along its band. Any band still running 120 minutes into the search is stopped, and so is any relaxation at 180 minutes.", "Fixed settings of DFT's correction of a hop: it takes up to 10 quasi-Newton steps, which start from the potential's force constants and move no atom over 0.2 Å. They end once the next is predicted to change the energy by under 0.02 eV, or 0.06 after the last that is allowed, and that change is added. A saddle whose first forces reach 0.15 eV/Å (rms) is also tested by a step off it.", "The remaining notes are on the crystal's structure and ground state.", "A real form can lie above another if it is made at high pressure or temperature. DFT can also misrank two forms, as r²SCAN puts rutile above anatase, and hcp Co above bcc.", "r²SCAN can give a metal moments that are too large, or that the real one lacks, and can choose the wrong order."], "caution": "Some of these results are doubtful; see the notes after them.", "values": {"barrier_in_all_three_directions_eV": 0.35, "hops_calculated_in_DFT": [{"between": "form A and form A", "atoms_move_by_Å": [0.94, 0.94], "saddle_above_the_lowest_form_eV": 0.18}, {"between": "form A and form A", "length_Å": 0.9, "saddle_above_the_lowest_form_eV": 0.35}], "energy_above_the_lowest_form_eV": {"form B": 0.0, "form A": 0.15}, "neighbours_of_the_atom_that_moves_farthest": {"at_the_limiting_saddle": "6 Co at 2.05 to 2.32 Å", "nearest_other_atom_there": "Co at 2.49 Å"}, "size_correction_in_the_barrier_eV": 0.1, "by_the_learned_potential_alone": {"barrier_in_all_three_directions_eV": 0.16, "energies_along_the_limiting_hop_without_size_correction_eV": [0.0, 0.01, 0.01, 0.04, 0.09, 0.06, 0.01], "limiting_hop_bows_by_Å": 0.1}}, "structure": {"cell": {"a": 2.471, "c": 4.018}, "sites": [["Co", "2c", "1/3", "2/3", 0.25]], "relaxed_in": "r²SCAN", "starting_structure": "a measured one from the Crystallography Open Database"}, "ground_state": {"method": "r²SCAN", "program": "dft", "energy_above_hull_meV_per_atom": 34, "magnetic_order": "ferromagnetic"}, "notes_on_the_results": {"notes": ["The potential's own values, the hops' lengths and the size corrections come from structures that the learned potential PET-OMat relaxed and DFT didn't. The potential was trained on PBE.", "As the potential relaxes it, without DFT, the interstitial can rest in several forms. Form A is a pair of Co atoms 2.01 Å apart, in place of one on a site of Co. Form B, which is 0.01 eV higher, is at (0.51, 0.25, 0.08), with 4 Co at 2.03 to 2.17 Å.", "As the potential relaxes it, form B has equivalent places 0.6 Å apart, which the search counts as one. No saddle was sought for the step between them, so if the path needs that step, the barrier may be higher.", "The supercell's net moment is 85.6 μB with the interstitial at rest, and 84.8 at the saddle, where the moving Co has 1.8. Each was started from one pattern of spins, and other states of the spins or orbitals, which weren't searched, could shift the barrier.", "On the potential's interstitial and saddle, r²SCAN found forces of 0.17 eV/Å (rms). Relaxing them in r²SCAN moved atoms by up to 0.24 Å. That took 3 steps for the interstitial and 1 step for the saddle.", "No barrier is given for the easiest path, since DFT didn't settle the saddle in 10 steps from the learned potential's structure.", "In the supercell the potential has 0.09 eV for the saddle that limits its own easiest path, and on the same structures, with no atom moved, a second potential, MACE-MPA-0, has 0.02 eV.", "The search follows a limited number of forms and hops, and can miss a lower path. Of 17 candidate hops, 10 were followed to a saddle, and 5 of those proved to be several hops in a row.", "The remaining notes are on the crystal's structure and ground state.", "The crystal lies 34 meV per atom above another structure of this formula, one from the Materials Project in space group Im-3m."]}, "run_times": {"this_property": ["The learned potential PET-OMat, relaxations and nudged elastic bands for an interstitial's hops (49 atoms, at least 10 paths, minima and saddles relaxed again with 289 atoms): 8.4 min on 16 vCPUs (Intel Xeon).", "The learned potential PET-OMat, finite-difference Hessian to precondition DFT's steps, 4 runs (49 atoms): 19 to 27 s each on 4 vCPUs, summing to 94 s.", "r²SCAN single point, 13 runs (49 atoms, 100 k-points, spin-polarised): 17 to 53 min each on 16 vCPUs, summing to 8.4 h.", "Together these used 136 vCPU-hours."]}}